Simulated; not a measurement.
{"formula": "Yb4Hf3O12", "space_group": "P-1", "property": "Bader charges", "method": {"name": "r²SCAN, with Bader's analysis of the density", "program": "our DFT code", "known_error": "In our tests on over 100 crystals, our DFT code's and VASP's mean charges of an element differed by 0.01 e in the median, and by about 0.3 e at most, in perchlorates, where our DFT code's match a calculation with all the electrons."}, "notes": ["A Bader charge is not an oxidation state: in a salt it's usually smaller, and in an alloy it also counts how the atoms share the space.", "Our own script averages the atoms' charges, and gives any maximum of the density on a bond between two like atoms of a non-metal or metalloid to those atoms.", "The values leave out spin–orbit coupling.", "The remaining notes are on the crystal's structure and ground state.", "r²SCAN binds trivalent Yb too weakly, by about 0.6 eV for each Yb atom beyond its usual error, and divalent YbCl₂ by 0.4, in our tests against measurement. It also puts Yb's filled 4f levels too high, which narrows the gap of a compound of divalent Yb or closes it.", "Beside the open 4f shell of trivalent Ce, Eu or Yb, the gap in r²SCAN usually opens at the 4f levels, and was 4 to 8 times too narrow in our tests on five oxides.", "With spin–orbit coupling a gap in r²SCAN is usually too narrow, so it needn't be nearer the real one than the gap without.", "r²SCAN can choose the wrong magnetic order, or give one to a crystal that really has none."], "caution": "The crystal's structure or ground state is in some doubt; see the notes after the results.", "structure": {"cell": {"a": 6.25, "b": 6.278, "c": 6.442, "alpha": 99.77, "beta": 98.63, "gamma": 99.54}, "sites": [["Yb", "2i", 0.304, 0.135, 0.609], ["Yb", "2i", 0.3896, 0.6999, 0.8661], ["Hf", "1a", 0, 0, 0], ["Hf", "2i", 0.1498, 0.6036, 0.3275], ["O", "2i", 0.0252, 0.6771, 0.8867], ["O", "2i", 0.0795, 0.9161, 0.3066], ["O", "2i", 0.1726, 0.4291, 0.5741], ["O", "2i", 0.3151, 0.0673, 0.9408], ["O", "2i", 0.4121, 0.8125, 0.5666], ["O", "2i", 0.4146, 0.583, 0.179]], "relaxed_in": "r²SCAN", "starting_structure": "a guess, made by putting other elements into another crystal's structure, and relaxing or resizing it with learned potentials"}, "values": {"mean_charges_e": {"Yb": 2.16, "Hf": 2.7, "O": -1.4}, "mean_basin_volumes_Å3": {"Yb": 12.1, "Hf": 10.2, "O": 13.5}}, "ground_state": {"method": "r²SCAN", "program": "our DFT code", "energy_above_hull_meV_per_atom": 0, "magnetic_order": "antiferromagnetic", "kind_of_order_is_decided_in_this_method": false}, "notes_on_the_results": {"notes": ["The remaining notes are on the crystal's structure and ground state.", "Learned potentials relaxed some other structures of this formula and put them higher, and DFT didn't calculate them, so one may still be lower.", "The magnetic order is undecided, since the lowest states are too close to rank with confidence.", "The gap depends on the order: in r²SCAN and on the same k-points, another state, with a net moment of 4.0 μB per formula unit, has a gap that is 0.08 eV narrower.", "The ground state's band edges weren't searched for again with spin–orbit coupling, so its gap with that may be too wide."]}, "run_times": {"this_property": ["Our DFT code, r²SCAN single point with Bader charges (38 atoms, 84 k-points, spin-polarised): 11 min on 32 vCPUs (Intel Xeon)."]}}